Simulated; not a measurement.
{"material": "V on diamond(001)", "family": "contacts to diamond", "design": {"semiconductor": "diamond", "face": "(001)", "contact": "V", "termination": null}, "name": "V on diamond(001)", "semiconductor": "diamond", "semiconductor_face": "(001)", "contact": "V", "contact_structure": "bcc", "contact_space_group": "Im-3m", "spin": "none, so any magnetic order is left out", "terminating_element": null, "segregated_element": null, "method": "Periodic cells of alternating semiconductor and contact, each with two interfaces and its own orientation of the contact, which takes the strain. The learned potential PET-MAD chose each cell's endings and arrangement. Our DFT code then relaxed all but the semiconductor's middle in r²SCAN (PAW, 480 eV). A barrier joins r²SCAN's Fermi level to the bulk's HSE06 band edges through the electrostatic potential in that middle, with spin–orbit coupling in the valence edge. It and the interface energy are means of the cell's two interfaces. The interface energy is against the bulk semiconductor and the strained contact, whose strain energy is the learned potential's, at the chemical potentials given, which are in the middle of any range that is left free, and against the pure element for any added atoms. That with no reservoir has each cell at the potentials that favour it least, of those that the two crystals allow. A relaxation has settled once its forces are under 0.12 eV/Å and the next step promises under 0.03 eV, or once they are under 0.35 eV/Å and two steps have gained under 0.03 eV.", "check_against_measurements": {"summary": "This method failed its comparison with measurements on such contacts. Against published hole barriers of 38 contacts on bare or terminated diamond, it was 0.62 eV off (root mean square), and 0.31 eV too high on average. The difference between two contacts or terminations was 0.66 eV off, which ties with the 0.67 eV of predicting none. Compounds and interface energies are unchecked. That comparison came before terminated faces were made to keep their order, and a rerun of most of those cases was no better. The calculated gap is 5.30 eV, against a measured 5.47 (as quoted by Baumann and Nemanich, Journal of Applied Physics 83, 2072, 1998). So these values are this method's, and aren't known to be a real contact's.", "properties": {}}, "notes": ["every interface is clean and at 0 K; the search lets the outer 3 to 4 Å of each crystal mix, which for a reactive metal can take up most or all of the contact, as that may be only 11 Å thick", "the search is short and can miss the lowest arrangement, and the barriers have no image lowering or band bending", "the k-mesh is shifted to leave out the zone's centre, so states at a band's very edge aren't sampled; a negative barrier means that the Fermi level lies in the band, and its size is rough", "VASP supplied the band edges' small steps from the k-mesh to the true extrema, and the spin–orbit shift"], "electron_barrier_eV": 3.99, "hole_barrier_eV": 1.31, "hse06_band_gap_eV": 5.3, "interface_energy_J_per_m2": 2.82, "interface_energy_with_no_reservoir_J_per_m2": 2.82, "values_are": "means over the cells", "cells_without_a_result": 0, "barrier_standard_error_eV": 0.08, "barrier_standard_error_is": "from the 0.14 eV by which such a contact's cells usually scatter", "chemical_potentials_against_the_elements_eV": {"C": 0.0, "V": 0.0}, "cells": [{"contact_face": "(110)", "contact_strains_percent": [3.4, -2.5], "area_angstrom2": 38.0, "formula": "C132V42", "electron_barrier_eV": 3.96, "hole_barrier_eV": 1.33, "interface_energy_J_per_m2": 2.69, "k_mesh": [6, 4, 1], "largest_force_eV_per_angstrom": 0.258, "relaxation_settled": true, "thickest_mixed_layer_angstrom": 0.0, "contact_atoms": 42, "contact_atoms_over_3.6_angstrom_from_the_semiconductors": 30, "structure_from_the_learned_potential": {"lattice_angstrom": [[5.035, 0.0, 0.0], [0.0, 7.553, 0.0], [1.275, 2.518, 34.442]], "species": ["V", "V", "V", "V", "V", "V", "V", "V", "V", "V", "V", "V", "C", "C", "C", "C", "C", "C", "C", "C", "C", "C", "C", "C", "C", "C", "C", "C", "C", "C", "C", "C", "C", "C", "C", "C", "C", "C", "C", "C", "C", "C", "C", "C", "C", "C", "C", "C", "C", "C", "C", "C", "C", "C", "C", "C", "C", "C", "C", "C", "C", "C", "C", "C", "C", "C", "C", "C", "C", "C", "C", "C", "C", "C", "C", "C", "C", "C", "C", "C", "C", "C", "C", "C", "C", "C", "C", "C", "C", "C", "C", "C", "C", "C", "C", "C", "C", "C", "C", "C", "C", "C", "C", "C", "C", "C", "C", "C", "C", "C", "C", "C", "C", "C", "C", "C", "C", "C", "C", "C", "C", "C", "C", "C", "C", "C", "C", "C", "C", "C", "C", "C", "C", "C", "C", "C", "C", "C", "C", "C", "C", "C", "C", "C", "V", "V", "V", "V", "V", "V", "V", "V", "V", "V", "V", "V", "V", "V", "V", "V", "V", "V", "V", "V", "V", "V", "V", "V", "V", "V", "V", "V", "V", "V"], "cartesian_positions_angstrom": [[0.824, 6.338, -13.451], [3.342, 6.338, -13.452], [4.21, 3.728, -13.449], [1.692, 3.728, -13.449], [0.001, 1.257, -13.347], [2.519, 1.257, -13.347], [0.002, 5.036, -11.445], [2.52, 5.036, -11.448], [4.042, 7.526, -11.18], [1.524, 7.525, -11.18], [1.004, 2.546, -11.173], [3.522, 2.546, -11.174], [0.0, 1.258, -9.802], [2.518, 1.258, -9.806], [4.993, 3.885, -9.761], [2.472, 3.887, -9.767], [0.042, 6.188, -9.761], [2.562, 6.186, -9.767], [3.774, 1.258, -8.932], [1.261, 1.247, -8.931], [3.742, 3.786, -8.916], [3.801, 6.288, -8.909], [1.291, 6.287, -8.914], [1.234, 3.785, -8.91], [3.769, 2.528, -8.013], [3.789, 7.546, -8.003], [1.253, 2.518, -8.012], [1.272, 7.541, -7.996], [3.779, 5.032, -7.986], [1.258, 5.037, -7.983], [5.028, 2.517, -7.129], [5.046, 0.007, -7.116], [2.53, 7.553, -7.116], [2.514, 2.518, -7.126], [5.034, 5.033, -7.105], [2.52, 5.029, -7.111], [-0.001, 3.771, -6.223], [5.037, 1.268, -6.226], [2.517, 1.262, -6.23], [0.006, 6.295, -6.226], [2.518, 3.772, -6.222], [2.512, 6.289, -6.226], [1.261, 1.258, -5.337], [3.775, 3.773, -5.335], [3.774, 1.259, -5.337], [1.258, 6.296, -5.33], [1.257, 3.778, -5.341], [3.777, 6.295, -5.344], [3.776, -0.004, -4.452], [1.258, 2.522, -4.452], [3.776, 5.038, -4.45], [1.26, 0.002, -4.446], [3.777, 2.516, -4.447], [1.26, 5.031, -4.447], [2.518, 0.0, -3.561], [2.518, 2.518, -3.561], [2.518, 5.036, -3.561], [0.0, 0.0, -3.561], [0.0, 2.518, -3.561], [0.0, 5.036, -3.561], [2.518, 1.259, -2.67], [2.518, 3.777, -2.67], [2.518, 6.294, -2.67], [0.0, 1.259, -2.67], [0.0, 3.777, -2.67], [5.036, 6.294, -2.67], [3.777, 6.294, -1.78], [3.777, 1.259, -1.78], [3.777, 3.777, -1.78], [1.259, 6.294, -1.78], [1.259, 1.259, -1.78], [1.259, 3.777, -1.78], [3.777, 7.553, -0.89], [3.777, 2.518, -0.89], [3.777, 5.036, -0.89], [1.259, 7.553, -0.89], [1.259, 2.518, -0.89], [1.259, 5.036, -0.89], [0.0, 5.036, 0.0], [0.0, 0.0, 0.0], [0.0, 2.518, 0.0], [2.518, 5.036, 0.0], [2.518, 0.0, 0.0], [2.518, 2.518, 0.0], [0.0, 6.294, 0.89], [0.0, 1.259, 0.89], [0.0, 3.777, 0.89], [2.518, 6.294, 0.89], [2.518, 1.259, 0.89], [2.518, 3.777, 0.89], [1.259, 3.777, 1.78], [1.259, 6.294, 1.78], [1.259, 1.259, 1.78], [3.777, 3.777, 1.78], [3.777, 6.294, 1.78], [3.777, 1.259, 1.78], [1.259, 5.036, 2.67], [1.259, 7.553, 2.67], [1.259, 2.518, 2.67], [3.777, 5.036, 2.67], [3.777, 7.553, 2.67], [3.777, 2.518, 2.67], [2.518, 2.518, 3.561], [2.518, 5.036, 3.561], [2.518, 0.0, 3.561], [5.036, 2.518, 3.561], [5.036, 5.036, 3.561], [5.036, 0.0, 3.561], [5.042, 6.295, 4.441], [2.514, 6.291, 4.448], [5.039, 1.261, 4.442], [2.515, 1.26, 4.445], [0.007, 3.776, 4.453], [2.517, 3.779, 4.452], [3.779, 3.773, 5.344], [1.258, 1.251, 5.337], [1.258, 6.293, 5.34], [3.781, 6.289, 5.328], [3.778, 1.256, 5.332], [1.262, 3.771, 5.347], [3.781, 7.546, 6.221], [1.255, 7.547, 6.225], [3.772, 5.034, 6.244], [3.785, 2.514, 6.246], [1.266, 2.512, 6.237], [1.254, 5.033, 6.238], [5.036, 7.54, 7.101], [2.518, 7.552, 7.095], [2.522, 2.506, 7.127], [5.033, 5.032, 7.125], [2.508, 5.033, 7.126], [0.014, 2.494, 7.123], [0.036, 1.236, 8.028], [2.549, 1.243, 8.03], [5.006, 6.294, 8.032], [2.484, 6.301, 8.025], [2.521, 3.77, 8.052], [5.036, 3.763, 8.046], [3.826, 1.144, 8.876], [1.306, 1.143, 8.879], [3.729, 6.397, 8.878], [1.216, 6.399, 8.88], [1.261, 3.763, 8.918], [3.78, 3.763, 8.92], [4.785, 5.062, 10.295], [2.267, 5.061, 10.294], [0.288, 2.488, 10.311], [2.806, 2.488, 10.312], [3.781, -0.001, 10.565], [1.263, -0.001, 10.566], [3.789, 3.769, 12.469], [1.271, 3.769, 12.469], [2.96, 6.241, 12.567], [0.443, 6.241, 12.567], [4.611, 1.297, 12.577], [2.094, 1.297, 12.577], [4.644, 5.016, 14.634], [2.126, 5.016, 14.634], [1.267, 7.544, 14.667], [0.411, 2.52, 14.639], [3.785, 7.544, 14.667], [2.929, 2.52, 14.639], [0.439, 6.285, 16.783], [2.957, 6.285, 16.783], [2.1, 1.253, 16.784], [1.27, 3.77, 16.784], [4.617, 1.253, 16.784], [3.788, 3.77, 16.784], [1.271, 7.548, 18.9], [3.789, 7.548, 18.9], [2.93, 2.524, 18.931], [2.13, 5.02, 18.932], [0.412, 2.524, 18.93], [4.648, 5.02, 18.932]]}, "structure_relaxed_in_r2scan": {"lattice_angstrom": [[5.035, 0.0, 0.0], [0.0, 7.553, 0.0], [1.286, 2.519, 34.406]], "species": ["V", "V", "V", "V", "V", "V", "V", "V", "V", "V", "V", "V", "C", "C", "C", "C", "C", "C", "C", "C", "C", "C", "C", "C", "C", "C", "C", "C", "C", "C", "C", "C", "C", "C", "C", "C", "C", "C", "C", "C", "C", "C", "C", "C", "C", "C", "C", "C", "C", "C", "C", "C", "C", "C", "C", "C", "C", "C", "C", "C", "C", "C", "C", "C", "C", "C", "C", "C", "C", "C", "C", "C", "C", "C", "C", "C", "C", "C", "C", "C", "C", "C", "C", "C", "C", "C", "C", "C", "C", "C", "C", "C", "C", "C", "C", "C", "C", "C", "C", "C", "C", "C", "C", "C", "C", "C", "C", "C", "C", "C", "C", "C", "C", "C", "C", "C", "C", "C", "C", "C", "C", "C", "C", "C", "C", "C", "C", "C", "C", "C", "C", "C", "C", "C", "C", "C", "C", "C", "C", "C", "C", "C", "C", "C", "V", "V", "V", "V", "V", "V", "V", "V", "V", "V", "V", "V", "V", "V", "V", "V", "V", "V", "V", "V", "V", "V", "V", "V", "V", "V", "V", "V", "V", "V"], "cartesian_positions_angstrom": [[0.868, 6.32, -13.49], [3.386, 6.32, -13.49], [4.184, 3.749, -13.487], [1.666, 3.749, -13.487], [0.008, 1.259, -13.424], [2.526, 1.259, -13.424], [0.007, 5.036, -11.437], [2.525, 5.036, -11.437], [4.185, 7.577, -11.326], [1.667, 7.576, -11.326], [0.871, 2.496, -11.32], [3.389, 2.496, -11.32], [0.001, 1.258, -9.803], [2.518, 1.258, -9.803], [5.016, 3.807, -9.781], [2.498, 3.807, -9.781], [0.018, 6.265, -9.78], [2.535, 6.265, -9.78], [3.777, 1.26, -8.934], [1.258, 1.259, -8.932], [3.766, 3.772, -8.927], [3.787, 6.298, -8.926], [1.269, 6.3, -8.925], [1.247, 3.773, -8.926], [3.775, 2.519, -8.009], [3.776, 7.554, -8.012], [1.256, 2.518, -8.008], [1.257, 7.554, -8.007], [3.778, 5.035, -8.007], [1.256, 5.037, -8.006], [5.034, 2.518, -7.124], [5.031, -0.0, -7.125], [2.519, 7.55, -7.127], [2.516, 2.52, -7.126], [5.034, 5.036, -7.122], [2.518, 5.037, -7.128], [0.0, 3.776, -6.228], [5.035, 1.258, -6.233], [2.516, 1.258, -6.236], [0.001, 6.295, -6.227], [2.518, 3.779, -6.23], [2.512, 6.293, -6.229], [1.259, 1.261, -5.344], [3.776, 3.777, -5.34], [3.774, 1.257, -5.346], [1.258, 6.295, -5.335], [1.26, 3.774, -5.34], [3.774, 6.297, -5.343], [3.777, 0.002, -4.451], [1.259, 2.516, -4.449], [3.777, 5.038, -4.451], [1.258, 0.004, -4.451], [3.777, 2.515, -4.453], [1.259, 5.033, -4.45], [2.518, 0.0, -3.561], [2.518, 2.518, -3.561], [2.518, 5.036, -3.561], [0.0, 0.0, -3.561], [0.0, 2.518, -3.561], [0.0, 5.036, -3.561], [2.518, 1.259, -2.67], [2.518, 3.777, -2.67], [2.518, 6.294, -2.67], [0.0, 1.259, -2.67], [0.0, 3.777, -2.67], [5.036, 6.294, -2.67], [3.777, 6.294, -1.78], [3.777, 1.259, -1.78], [3.777, 3.777, -1.78], [1.259, 6.294, -1.78], [1.259, 1.259, -1.78], [1.259, 3.777, -1.78], [3.777, 7.553, -0.89], [3.777, 2.518, -0.89], [3.777, 5.036, -0.89], [1.259, 7.553, -0.89], [1.259, 2.518, -0.89], [1.259, 5.036, -0.89], [0.0, 5.036, 0.0], [0.0, 0.0, 0.0], [0.0, 2.518, 0.0], [2.518, 5.036, 0.0], [2.518, 0.0, 0.0], [2.518, 2.518, 0.0], [0.0, 6.294, 0.89], [0.0, 1.259, 0.89], [0.0, 3.777, 0.89], [2.518, 6.294, 0.89], [2.518, 1.259, 0.89], [2.518, 3.777, 0.89], [1.259, 3.777, 1.78], [1.259, 6.294, 1.78], [1.259, 1.259, 1.78], [3.777, 3.777, 1.78], [3.777, 6.294, 1.78], [3.777, 1.259, 1.78], [1.259, 5.036, 2.67], [1.259, 7.553, 2.67], [1.259, 2.518, 2.67], [3.777, 5.036, 2.67], [3.777, 7.553, 2.67], [3.777, 2.518, 2.67], [2.518, 2.518, 3.561], [2.518, 5.036, 3.561], [2.518, 0.0, 3.561], [5.036, 2.518, 3.561], [5.036, 5.036, 3.561], [5.036, 0.0, 3.561], [5.036, 6.294, 4.452], [2.518, 6.294, 4.452], [5.037, 1.258, 4.451], [2.516, 1.259, 4.452], [-0.001, 3.778, 4.451], [2.518, 3.776, 4.45], [3.776, 3.77, 5.34], [1.258, 1.259, 5.341], [1.259, 6.29, 5.341], [3.778, 6.292, 5.342], [3.776, 1.26, 5.338], [1.259, 3.776, 5.338], [3.776, 7.554, 6.232], [1.258, 7.551, 6.233], [3.778, 5.03, 6.232], [3.777, 2.516, 6.237], [1.26, 2.52, 6.234], [1.258, 5.03, 6.236], [5.034, 7.551, 7.114], [2.517, 7.55, 7.115], [2.518, 2.514, 7.118], [5.033, 5.036, 7.12], [2.518, 5.034, 7.118], [0.002, 2.513, 7.119], [0.009, 1.259, 8.034], [2.528, 1.26, 8.033], [5.023, 6.29, 8.039], [2.506, 6.287, 8.039], [2.519, 3.775, 8.042], [5.036, 3.775, 8.041], [3.793, 1.232, 8.886], [1.276, 1.232, 8.885], [3.756, 6.327, 8.895], [1.238, 6.327, 8.895], [1.262, 3.766, 8.912], [3.78, 3.766, 8.912], [4.706, 5.018, 10.41], [2.188, 5.018, 10.41], [0.467, 2.543, 10.452], [2.985, 2.543, 10.452], [3.824, 0.008, 10.546], [1.306, 0.008, 10.546], [3.83, 3.786, 12.531], [1.313, 3.785, 12.531], [2.97, 6.271, 12.587], [0.452, 6.271, 12.587], [4.688, 1.289, 12.603], [2.17, 1.289, 12.602], [4.66, 5.027, 14.645], [2.142, 5.028, 14.645], [1.304, 7.554, 14.657], [0.466, 2.532, 14.65], [3.822, 7.555, 14.656], [2.983, 2.532, 14.65], [0.462, 6.301, 16.752], [2.98, 6.301, 16.752], [2.135, 1.252, 16.754], [1.296, 3.776, 16.754], [4.653, 1.252, 16.754], [3.814, 3.776, 16.754], [1.294, 7.552, 18.852], [3.812, 7.552, 18.852], [2.974, 2.529, 18.862], [2.134, 5.024, 18.862], [0.456, 2.529, 18.862], [4.652, 5.024, 18.862]]}}, {"contact_face": "(110)", "contact_strains_percent": [5.8, -4.7], "area_angstrom2": 50.7, "formula": "C160V56", "electron_barrier_eV": 3.87, "hole_barrier_eV": 1.43, "interface_energy_J_per_m2": 2.76, "rough_electron_barriers_at_the_semiconductors_upper_and_lower_faces_from_the_field_in_its_middle_eV": [3.79, 3.94], "k_mesh": [6, 4, 1], "largest_force_eV_per_angstrom": 0.233, "relaxation_settled": true, "thickest_mixed_layer_angstrom": 0.0, "contact_atoms": 56, "contact_atoms_over_3.6_angstrom_from_the_semiconductors": 34, "structure_from_the_learned_potential": {"lattice_angstrom": [[5.035, 0.0, 0.0], [0.0, 10.071, 0.0], [-1.816, -1.27, 32.84]], "species": ["V", "V", "V", "V", "V", "V", "V", "V", "V", "V", "V", "V", "V", "V", "V", "V", "C", "C", "C", "C", "C", "C", "C", "C", "C", "C", "C", "C", "C", "C", "C", "C", "C", "C", "C", "C", "C", "C", "C", "C", "C", "C", "C", "C", "C", "C", "C", "C", "C", "C", "C", "C", "C", "C", "C", "C", "C", "C", "C", "C", "C", "C", "C", "C", "C", "C", "C", "C", "C", "C", "C", "C", "C", "C", "C", "C", "C", "C", "C", "C", "C", "C", "C", "C", "C", "C", "C", "C", "C", "C", "C", "C", "C", "C", "C", "C", "C", "C", "C", "C", "C", "C", "C", "C", "C", "C", "C", "C", "C", "C", "C", "C", "C", "C", "C", "C", "C", "C", "C", "C", "C", "C", "C", "C", "C", "C", "C", "C", "C", "C", "C", "C", "C", "C", "C", "C", "C", "C", "C", "C", "C", "C", "C", "C", "C", "C", "C", "C", "C", "C", "C", "C", "C", "C", "C", "C", "C", "C", "C", "C", "C", "C", "C", "C", "C", "C", "C", "C", "C", "C", "C", "C", "C", "C", "C", "C", "V", "V", "V", "V", "V", "V", "V", "V", "V", "V", "V", "V", "V", "V", "V", "V", "V", "V", "V", "V", "V", "V", "V", "V", "V", "V", "V", "V", "V", "V", "V", "V", "V", "V", "V", "V", "V", "V", "V", "V"], "cartesian_positions_angstrom": [[2.238, 5.106, -11.792], [4.756, 5.106, -11.792], [0.446, 2.472, -11.76], [2.964, 2.472, -11.76], [1.574, 7.61, -11.578], [4.091, 7.61, -11.578], [1.074, 10.063, -11.559], [3.592, 10.063, -11.559], [1.322, 3.805, -9.818], [3.84, 3.803, -9.817], [0.599, 6.227, -9.509], [3.117, 6.226, -9.509], [2.132, 1.386, -9.43], [4.65, 1.384, -9.43], [0.034, 8.831, -9.294], [2.551, 8.831, -9.294], [1.233, 0.101, -8.064], [3.817, 7.464, -8.065], [3.751, 0.099, -8.067], [1.301, 7.463, -8.058], [1.24, 2.908, -7.932], [1.269, 4.676, -7.929], [3.76, 2.897, -7.933], [3.786, 4.666, -7.926], [5.023, 0.032, -7.193], [2.544, 7.539, -7.192], [0.016, 7.535, -7.196], [2.508, 0.033, -7.196], [5.025, 2.604, -7.104], [0.008, 4.955, -7.098], [2.501, 2.606, -7.105], [2.532, 4.95, -7.093], [5.036, 1.304, -6.26], [5.04, 6.265, -6.263], [2.522, 8.816, -6.271], [2.506, 1.296, -6.265], [0.009, 8.815, -6.273], [2.53, 6.266, -6.259], [-0.003, 3.779, -6.127], [2.517, 3.777, -6.126], [1.266, 8.813, -5.374], [3.775, 1.275, -5.369], [1.261, 6.287, -5.368], [3.782, 8.815, -5.379], [3.781, 6.288, -5.36], [1.255, 1.273, -5.362], [1.256, 3.78, -5.272], [3.777, 3.775, -5.273], [3.781, 0.01, -4.468], [1.258, 7.554, -4.466], [1.262, 10.076, -4.466], [3.77, 7.554, -4.467], [1.255, 2.51, -4.435], [3.772, 2.512, -4.428], [3.773, 5.043, -4.439], [1.265, 5.045, -4.434], [2.518, 7.553, -3.561], [2.518, 0.0, -3.561], [2.518, 2.518, -3.561], [2.518, 5.036, -3.561], [0.0, 7.553, -3.561], [0.0, 0.0, -3.561], [0.0, 2.518, -3.561], [5.036, 5.036, -3.561], [2.518, 8.812, -2.67], [2.518, 1.259, -2.67], [2.518, 3.777, -2.67], [2.518, 6.294, -2.67], [0.0, 8.812, -2.67], [0.0, 1.259, -2.67], [5.036, 3.777, -2.67], [5.036, 6.294, -2.67], [3.777, 6.294, -1.78], [3.777, 8.812, -1.78], [3.777, 1.259, -1.78], [3.777, 3.777, -1.78], [1.259, 6.294, -1.78], [1.259, 8.812, -1.78], [1.259, 1.259, -1.78], [1.259, 3.777, -1.78], [3.777, 7.553, -0.89], [3.777, 10.071, -0.89], [3.777, 2.518, -0.89], [3.777, 5.036, -0.89], [1.259, 7.553, -0.89], [1.259, 10.071, -0.89], [1.259, 2.518, -0.89], [1.259, 5.036, -0.89], [0.0, 5.036, 0.0], [0.0, 7.553, 0.0], [0.0, 0.0, 0.0], [0.0, 2.518, 0.0], [2.518, 5.036, 0.0], [2.518, 7.553, 0.0], [2.518, 0.0, 0.0], [2.518, 2.518, 0.0], [0.0, 6.294, 0.89], [0.0, 8.812, 0.89], [0.0, 1.259, 0.89], [5.036, 3.777, 0.89], [2.518, 6.294, 0.89], [2.518, 8.812, 0.89], [2.518, 1.259, 0.89], [2.518, 3.777, 0.89], [1.259, 3.777, 1.78], [1.259, 6.294, 1.78], [1.259, 8.812, 1.78], [1.259, 1.259, 1.78], [3.777, 3.777, 1.78], [3.777, 6.294, 1.78], [3.777, 8.812, 1.78], [3.777, 1.259, 1.78], [1.259, 5.036, 2.67], [1.259, 7.553, 2.67], [1.259, 0.0, 2.67], [1.259, 2.518, 2.67], [3.777, 5.036, 2.67], [3.777, 7.553, 2.67], [3.777, 0.0, 2.67], [3.777, 2.518, 2.67], [2.518, 2.518, 3.561], [2.518, 5.036, 3.561], [2.518, 7.553, 3.561], [2.518, 0.0, 3.561], [5.036, 2.518, 3.561], [5.036, 5.036, 3.561], [5.036, 7.553, 3.561], [0.0, 0.0, 3.561], [2.514, 6.294, 4.444], [5.034, 6.299, 4.434], [2.513, 3.771, 4.446], [5.027, 3.763, 4.443], [-0.003, 8.823, 4.454], [2.514, 8.815, 4.454], [2.51, 1.26, 4.453], [-0.001, 1.258, 4.464], [3.77, 3.774, 5.33], [1.254, 6.294, 5.32], [3.777, 6.297, 5.32], [1.252, 3.767, 5.331], [3.766, 1.254, 5.355], [3.774, 8.815, 5.341], [1.257, 8.819, 5.346], [1.261, 1.261, 5.353], [3.772, 5.032, 6.194], [1.244, 5.03, 6.192], [3.778, 7.553, 6.224], [3.758, 2.519, 6.242], [1.259, 7.552, 6.223], [1.253, 2.519, 6.248], [3.768, -0.002, 6.252], [1.26, 10.076, 6.256], [-0.013, 5.039, 7.062], [2.507, 5.036, 7.058], [2.522, 7.531, 7.104], [0.007, 7.535, 7.109], [2.503, 2.537, 7.13], [5.018, 2.536, 7.124], [2.517, 10.067, 7.138], [-0.005, 10.068, 7.141], [2.524, 6.267, 7.994], [0.003, 6.261, 7.994], [2.489, 3.808, 8.014], [5.008, 3.816, 8.007], [0.016, 8.794, 8.05], [2.533, 8.797, 8.046], [2.499, 1.269, 8.061], [5.014, 1.273, 8.061], [3.787, 6.158, 8.844], [1.269, 6.158, 8.84], [3.739, 3.969, 8.855], [1.218, 3.967, 8.857], [3.808, 8.706, 8.913], [1.292, 8.704, 8.913], [1.232, 1.31, 8.934], [3.752, 1.308, 8.936], [0.062, 10.064, 10.203], [2.579, 10.064, 10.204], [4.792, 2.605, 10.268], [2.275, 2.605, 10.268], [3.217, 7.53, 10.463], [0.699, 7.53, 10.462], [3.892, 5.067, 10.593], [1.374, 5.067, 10.593], [3.652, 1.251, 12.436], [1.134, 1.251, 12.436], [4.156, 8.862, 12.492], [1.638, 8.862, 12.492], [3.043, 3.726, 12.574], [0.526, 3.726, 12.574], [4.833, 6.33, 12.67], [2.315, 6.33, 12.67], [4.605, 2.488, 14.667], [2.087, 2.488, 14.667], [1.401, 5.028, 14.732], [0.725, 7.588, 14.72], [0.13, 10.086, 14.657], [3.918, 5.028, 14.732], [3.243, 7.588, 14.72], [2.648, 10.086, 14.657], [0.464, 3.776, 16.846], [2.981, 3.776, 16.846], [2.31, 6.31, 16.879], [1.709, 8.818, 16.867], [1.122, 1.251, 16.84], [4.828, 6.31, 16.879], [4.226, 8.818, 16.867], [3.64, 1.251, 16.84], [1.351, 5.078, 19.018], [3.869, 5.078, 19.018], [3.27, 7.565, 19.077], [2.717, 10.039, 19.032], [2.048, 2.516, 18.968], [0.753, 7.565, 19.077], [0.2, 10.039, 19.032], [4.566, 2.516, 18.968]]}, "structure_relaxed_in_r2scan": {"lattice_angstrom": [[5.035, 0.0, 0.0], [0.0, 10.071, 0.0], [-1.668, -1.263, 32.7]], "species": ["V", "V", "V", "V", "V", "V", "V", "V", "V", "V", "V", "V", "V", "V", "V", "V", "C", "C", "C", "C", "C", "C", "C", "C", "C", "C", "C", "C", "C", "C", "C", "C", "C", "C", "C", "C", "C", "C", "C", "C", "C", "C", "C", "C", "C", "C", "C", "C", "C", "C", "C", "C", "C", "C", "C", "C", "C", "C", "C", "C", "C", "C", "C", "C", "C", "C", "C", "C", "C", "C", "C", "C", "C", "C", "C", "C", "C", "C", "C", "C", "C", "C", "C", "C", "C", "C", "C", "C", "C", "C", "C", "C", "C", "C", "C", "C", "C", "C", "C", "C", "C", "C", "C", "C", "C", "C", "C", "C", "C", "C", "C", "C", "C", "C", "C", "C", "C", "C", "C", "C", "C", "C", "C", "C", "C", "C", "C", "C", "C", "C", "C", "C", "C", "C", "C", "C", "C", "C", "C", "C", "C", "C", "C", "C", "C", "C", "C", "C", "C", "C", "C", "C", "C", "C", "C", "C", "C", "C", "C", "C", "C", "C", "C", "C", "C", "C", "C", "C", "C", "C", "C", "C", "C", "C", "C", "C", "V", "V", "V", "V", "V", "V", "V", "V", "V", "V", "V", "V", "V", "V", "V", "V", "V", "V", "V", "V", "V", "V", "V", "V", "V", "V", "V", "V", "V", "V", "V", "V", "V", "V", "V", "V", "V", "V", "V", "V"], "cartesian_positions_angstrom": [[2.239, 5.098, -11.761], [4.757, 5.098, -11.764], [0.303, 2.465, -11.772], [2.82, 2.465, -11.774], [1.582, 7.601, -11.586], [4.099, 7.602, -11.587], [0.942, 10.03, -11.598], [3.461, 10.03, -11.598], [1.264, 3.778, -9.748], [3.782, 3.778, -9.761], [0.668, 6.25, -9.577], [3.186, 6.246, -9.574], [1.861, 1.307, -9.578], [4.379, 1.311, -9.575], [0.009, 8.816, -9.375], [2.527, 8.816, -9.374], [1.243, 0.074, -8.053], [3.799, 7.481, -8.056], [3.76, 0.074, -8.055], [1.28, 7.481, -8.055], [1.259, 2.698, -7.958], [1.261, 4.854, -7.955], [3.777, 2.72, -7.957], [3.779, 4.834, -7.954], [5.029, 0.011, -7.177], [2.528, 7.539, -7.181], [0.012, 7.543, -7.177], [2.512, 0.01, -7.177], [5.039, 2.565, -7.112], [0.001, 4.988, -7.111], [2.521, 2.564, -7.113], [2.517, 4.992, -7.114], [5.034, 1.278, -6.243], [5.038, 6.275, -6.247], [2.518, 8.807, -6.259], [2.519, 1.278, -6.245], [0.004, 8.811, -6.255], [2.519, 6.276, -6.245], [0.004, 3.776, -6.165], [2.515, 3.78, -6.17], [1.262, 8.812, -5.36], [3.776, 1.262, -5.352], [1.26, 6.288, -5.356], [3.778, 8.81, -5.366], [3.779, 6.289, -5.358], [1.26, 1.263, -5.354], [1.262, 3.781, -5.303], [3.776, 3.781, -5.307], [3.778, -0.004, -4.46], [1.258, 7.55, -4.461], [1.259, 10.072, -4.458], [3.777, 7.55, -4.462], [1.258, 2.517, -4.44], [3.777, 2.517, -4.442], [3.777, 5.042, -4.438], [1.258, 5.041, -4.437], [2.518, 7.553, -3.561], [2.518, 0.0, -3.561], [2.518, 2.518, -3.561], [2.518, 5.036, -3.561], [0.0, 7.553, -3.561], [0.0, 0.0, -3.561], [0.0, 2.518, -3.561], [5.036, 5.036, -3.561], [2.518, 8.812, -2.67], [2.518, 1.259, -2.67], [2.518, 3.777, -2.67], [2.518, 6.294, -2.67], [0.0, 8.812, -2.67], [0.0, 1.259, -2.67], [5.036, 3.777, -2.67], [5.036, 6.294, -2.67], [3.777, 6.294, -1.78], [3.777, 8.812, -1.78], [3.777, 1.259, -1.78], [3.777, 3.777, -1.78], [1.259, 6.294, -1.78], [1.259, 8.812, -1.78], [1.259, 1.259, -1.78], [1.259, 3.777, -1.78], [3.777, 7.553, -0.89], [3.777, 10.071, -0.89], [3.777, 2.518, -0.89], [3.777, 5.036, -0.89], [1.259, 7.553, -0.89], [1.259, 10.071, -0.89], [1.259, 2.518, -0.89], [1.259, 5.036, -0.89], [0.0, 5.036, 0.0], [0.0, 7.553, 0.0], [0.0, 0.0, 0.0], [0.0, 2.518, 0.0], [2.518, 5.036, 0.0], [2.518, 7.553, 0.0], [2.518, 0.0, 0.0], [2.518, 2.518, 0.0], [0.0, 6.294, 0.89], [0.0, 8.812, 0.89], [0.0, 1.259, 0.89], [5.036, 3.777, 0.89], [2.518, 6.294, 0.89], [2.518, 8.812, 0.89], [2.518, 1.259, 0.89], [2.518, 3.777, 0.89], [1.259, 3.777, 1.78], [1.259, 6.294, 1.78], [1.259, 8.812, 1.78], [1.259, 1.259, 1.78], [3.777, 3.777, 1.78], [3.777, 6.294, 1.78], [3.777, 8.812, 1.78], [3.777, 1.259, 1.78], [1.259, 5.036, 2.67], [1.259, 7.553, 2.67], [1.259, 0.0, 2.67], [1.259, 2.518, 2.67], [3.777, 5.036, 2.67], [3.777, 7.553, 2.67], [3.777, 0.0, 2.67], [3.777, 2.518, 2.67], [2.518, 2.518, 3.561], [2.518, 5.036, 3.561], [2.518, 7.553, 3.561], [2.518, 0.0, 3.561], [5.036, 2.518, 3.561], [5.036, 5.036, 3.561], [5.036, 7.553, 3.561], [0.0, 0.0, 3.561], [2.52, 6.295, 4.446], [5.035, 6.295, 4.447], [2.515, 3.773, 4.45], [5.031, 3.774, 4.449], [-0.003, 8.814, 4.452], [2.52, 8.814, 4.453], [2.516, 1.259, 4.458], [-0.005, 1.259, 4.458], [3.773, 3.77, 5.338], [1.26, 6.294, 5.329], [3.777, 6.297, 5.331], [1.254, 3.772, 5.335], [3.774, 1.255, 5.354], [3.778, 8.816, 5.346], [1.26, 8.817, 5.337], [1.256, 1.257, 5.35], [3.76, 5.034, 6.216], [1.244, 5.032, 6.216], [3.779, 7.555, 6.228], [3.772, 2.517, 6.246], [1.262, 7.556, 6.22], [1.254, 2.519, 6.243], [3.779, -0.002, 6.254], [1.26, 10.068, 6.246], [-0.017, 5.042, 7.09], [2.5, 5.043, 7.091], [2.52, 7.541, 7.101], [0.007, 7.54, 7.1], [2.509, 2.528, 7.134], [5.029, 2.53, 7.134], [2.52, 10.064, 7.138], [0.008, 10.063, 7.14], [2.517, 6.288, 8.002], [-0.0, 6.287, 8.002], [2.495, 3.797, 8.034], [5.013, 3.797, 8.035], [0.014, 8.793, 8.042], [2.532, 8.794, 8.042], [2.513, 1.261, 8.06], [5.032, 1.262, 8.06], [3.777, 6.266, 8.845], [1.259, 6.266, 8.845], [3.741, 3.895, 8.893], [1.224, 3.895, 8.893], [3.805, 8.706, 8.906], [1.287, 8.706, 8.906], [1.253, 1.272, 8.946], [3.771, 1.272, 8.945], [0.095, 10.038, 10.287], [2.613, 10.038, 10.288], [4.852, 2.557, 10.308], [2.334, 2.557, 10.307], [3.346, 7.534, 10.521], [0.828, 7.534, 10.52], [4.064, 5.068, 10.549], [1.546, 5.068, 10.549], [3.718, 1.253, 12.439], [1.2, 1.253, 12.439], [4.293, 8.884, 12.524], [1.775, 8.884, 12.524], [3.123, 3.711, 12.523], [0.605, 3.711, 12.523], [4.962, 6.311, 12.654], [2.444, 6.311, 12.655], [4.651, 2.492, 14.608], [2.133, 2.492, 14.609], [1.499, 4.999, 14.645], [0.846, 7.602, 14.659], [0.218, 10.116, 14.625], [4.016, 4.999, 14.645], [3.364, 7.602, 14.659], [2.736, 10.116, 14.625], [0.562, 3.79, 16.751], [3.079, 3.79, 16.752], [2.404, 6.293, 16.799], [1.788, 8.817, 16.784], [1.16, 1.271, 16.755], [4.922, 6.293, 16.799], [4.305, 8.817, 16.784], [3.678, 1.27, 16.754], [1.497, 5.092, 18.928], [4.014, 5.092, 18.928], [3.372, 7.548, 18.953], [2.72, 10.017, 18.919], [2.113, 2.532, 18.873], [0.854, 7.548, 18.953], [0.203, 10.017, 18.919], [4.631, 2.532, 18.874]]}}, {"contact_face": "(110)", "contact_strains_percent": [4.1, -3.2], "area_angstrom2": 50.7, "formula": "C154V56", "electron_barrier_eV": 4.14, "hole_barrier_eV": 1.16, "interface_energy_J_per_m2": 3.01, "k_mesh": [6, 4, 1], "largest_force_eV_per_angstrom": 0.207, "relaxation_settled": true, "thickest_mixed_layer_angstrom": 0.0, "contact_atoms": 56, "contact_atoms_over_3.6_angstrom_from_the_semiconductors": 32, "structure_from_the_learned_potential": {"lattice_angstrom": [[-5.035, 0.0, 0.0], [-2.518, -10.071, 0.0], [1.578, -1.258, 32.243]], "species": ["V", "V", "V", "V", "V", "V", "V", "V", "V", "V", "V", "V", "V", "V", "V", "V", "C", "C", "C", "C", "C", "C", "C", "C", "C", "C", "C", "C", "C", "C", "C", "C", "C", "C", "C", "C", "C", "C", "C", "C", "C", "C", "C", "C", "C", "C", "C", "C", "C", "C", "C", "C", "C", "C", "C", "C", "C", "C", "C", "C", "C", "C", "C", "C", "C", "C", "C", "C", "C", "C", "C", "C", "C", "C", "C", "C", "C", "C", "C", "C", "C", "C", "C", "C", "C", "C", "C", "C", "C", "C", "C", "C", "C", "C", "C", "C", "C", "C", "C", "C", "C", "C", "C", "C", "C", "C", "C", "C", "C", "C", "C", "C", "C", "C", "C", "C", "C", "C", "C", "C", "C", "C", "C", "C", "C", "C", "C", "C", "C", "C", "C", "C", "C", "C", "C", "C", "C", "C", "C", "C", "C", "C", "C", "C", "C", "C", "C", "C", "C", "C", "C", "C", "C", "C", "C", "C", "C", "C", "C", "C", "C", "C", "C", "C", "C", "C", "C", "C", "C", "C", "V", "V", "V", "V", "V", "V", "V", "V", "V", "V", "V", "V", "V", "V", "V", "V", "V", "V", "V", "V", "V", "V", "V", "V", "V", "V", "V", "V", "V", "V", "V", "V", "V", "V", "V", "V", "V", "V", "V", "V"], "cartesian_positions_angstrom": [[-1.44, -5.639, -12.328], [-3.57, -6.952, -12.324], [-4.202, -4.389, -12.287], [-5.843, -8.206, -12.286], [-4.886, -1.869, -12.271], [-2.636, -0.654, -12.268], [-3.038, -9.429, -12.238], [-1.968, -3.164, -12.239], [-5.027, -6.295, -10.462], [-6.587, -10.064, -10.293], [-3.464, -2.536, -10.296], [-2.308, -7.564, -10.043], [-2.704, -5.029, -10.038], [-5.656, -3.739, -9.994], [-4.394, -8.857, -9.986], [-1.246, -1.263, -9.916], [-3.834, -6.322, -8.856], [-6.229, -6.275, -8.858], [-3.775, -1.267, -8.831], [-3.872, -3.777, -8.826], [-6.193, -8.823, -8.824], [-1.27, -5.063, -8.057], [-3.761, -7.535, -8.051], [-3.767, -5.016, -8.012], [-6.295, -7.58, -8.009], [-3.756, -2.512, -7.993], [-3.786, -0.022, -7.993], [-1.237, -2.146, -7.969], [-1.276, -0.375, -7.972], [-5.053, -5.021, -7.136], [-2.503, -5.023, -7.128], [-2.524, -7.577, -7.127], [-5.011, -7.574, -7.129], [-2.486, -2.495, -7.124], [-0.024, -0.044, -7.123], [-5.04, -2.46, -7.116], [-2.504, -0.069, -7.108], [-2.534, -8.832, -6.241], [-5.052, -3.759, -6.254], [-2.496, -3.773, -6.241], [-5.016, -8.838, -6.252], [-5.031, -6.297, -6.237], [-2.509, -6.302, -6.232], [-5.006, -1.257, -6.179], [-2.543, -1.28, -6.182], [-6.286, -8.826, -5.354], [-3.775, -3.76, -5.355], [-1.256, -3.772, -5.342], [-3.772, -6.289, -5.346], [-6.289, -6.293, -5.346], [-3.776, -8.814, -5.334], [-1.259, -1.256, -5.321], [-3.774, -1.261, -5.3], [-3.777, -7.549, -4.451], [-6.294, -7.558, -4.46], [-3.777, -5.028, -4.454], [-1.258, -5.033, -4.449], [-3.777, -10.07, -4.441], [-1.259, -2.518, -4.44], [-3.776, 0.002, -4.446], [-3.777, -2.52, -4.437], [-5.036, -10.071, -3.561], [-5.036, -7.553, -3.561], [-5.036, -5.036, -3.561], [-2.518, -10.071, -3.561], [-2.518, -7.553, -3.561], [-2.518, -5.036, -3.561], [-2.518, -2.518, -3.561], [-5.036, -2.518, -3.561], [-5.036, -8.812, -2.67], [-5.036, -6.294, -2.67], [-5.036, -3.777, -2.67], [-2.518, -8.812, -2.67], [-2.518, -6.294, -2.67], [-2.518, -3.777, -2.67], [-2.518, -1.259, -2.67], [-5.036, -1.259, -2.67], [-1.259, -1.259, -1.78], [-3.777, -8.812, -1.78], [-3.777, -6.294, -1.78], [-3.777, -1.259, -1.78], [-6.294, -8.812, -1.78], [-6.294, -6.294, -1.78], [-1.259, -3.777, -1.78], [-3.777, -3.777, -1.78], [-3.777, -10.071, -0.89], [-3.777, -7.553, -0.89], [-3.777, -5.036, -0.89], [-3.777, 0.0, -0.89], [-6.294, -7.553, -0.89], [-6.294, -5.036, -0.89], [-1.259, -2.518, -0.89], [-3.777, -2.518, -0.89], [-5.036, -2.518, 0.0], [-2.518, -10.071, 0.0], [-2.518, -7.553, 0.0], [-2.518, -2.518, 0.0], [-5.036, -10.071, 0.0], [-5.036, -7.553, 0.0], [-5.036, -5.036, 0.0], [-2.518, -5.036, 0.0], [-5.036, -1.259, 0.89], [-2.518, -8.812, 0.89], [-2.518, -6.294, 0.89], [-2.518, -1.259, 0.89], [-5.036, -8.812, 0.89], [-5.036, -6.294, 0.89], [-5.036, -3.777, 0.89], [-2.518, -3.777, 0.89], [-3.777, -3.777, 1.78], [-3.777, -1.259, 1.78], [-6.294, -8.812, 1.78], [-1.259, -3.777, 1.78], [-1.259, -1.259, 1.78], [-3.777, -8.812, 1.78], [-3.777, -6.294, 1.78], [-6.294, -6.294, 1.78], [-3.777, -2.518, 2.67], [-6.294, -10.071, 2.67], [-6.294, -7.553, 2.67], [-1.259, -2.518, 2.67], [-3.777, -10.071, 2.67], [-3.777, -7.553, 2.67], [-3.777, -5.036, 2.67], [-1.259, -5.036, 2.67], [-2.518, -5.036, 3.561], [-2.518, -2.518, 3.561], [-5.036, -10.071, 3.561], [-5.036, -5.036, 3.561], [-5.036, -2.518, 3.561], [-2.518, -10.071, 3.561], [-2.518, -7.553, 3.561], [-5.036, -7.553, 3.561], [-5.047, -1.26, 4.415], [-2.524, -1.257, 4.436], [-2.517, -3.773, 4.451], [-2.509, -6.299, 4.452], [-5.028, -8.817, 4.451], [-2.51, -8.826, 4.462], [-5.034, -3.763, 4.465], [-5.027, -6.289, 4.453], [-1.242, -1.246, 5.303], [-3.809, -1.258, 5.298], [-3.77, -6.292, 5.34], [-3.752, -3.769, 5.353], [-6.286, -6.298, 5.345], [-6.269, -8.822, 5.355], [-3.794, -8.829, 5.352], [-1.274, -3.765, 5.36], [-3.759, -5.023, 6.24], [-3.763, -0.044, 6.217], [-1.288, -2.46, 6.227], [-3.789, -7.571, 6.234], [-3.753, -2.479, 6.228], [-1.291, -0.031, 6.237], [-6.276, -7.569, 6.24], [-1.276, -5.029, 6.25], [-2.513, -2.141, 7.085], [-2.543, -0.358, 7.092], [-0.012, -0.01, 7.113], [-5.026, -2.508, 7.101], [-5.022, -5.023, 7.121], [-2.525, -7.576, 7.115], [-5.027, -7.536, 7.157], [-2.53, -5.055, 7.167], [-2.417, -8.808, 7.94], [-5.136, -3.779, 7.935], [-5.046, -1.263, 7.943], [-5.098, -6.326, 7.967], [-2.459, -6.27, 7.965], [-2.509, -1.26, 9.031], [-5.651, -8.849, 9.093], [-1.887, -3.735, 9.104], [-3.969, -5.028, 9.154], [-3.563, -7.558, 9.162], [-4.735, -2.536, 9.406], [-2.808, -10.056, 9.407], [-6.293, -6.286, 9.575], [-3.231, -3.161, 11.351], [-4.3, -9.428, 11.351], [-3.899, -0.652, 11.381], [-1.11, -1.867, 11.382], [-7.101, -8.205, 11.397], [-5.463, -4.384, 11.398], [-4.829, -6.952, 11.436], [-2.703, -5.636, 11.44], [-2.833, -10.066, 13.521], [-5.667, -8.831, 13.532], [-3.464, -7.561, 13.54], [-1.857, -3.757, 13.53], [-4.692, -2.523, 13.522], [-2.503, -1.259, 13.516], [-6.278, -6.294, 13.519], [-4.057, -5.028, 13.539], [-3.925, -0.634, 15.675], [-4.242, -9.448, 15.677], [-7.076, -8.187, 15.683], [-5.479, -4.4, 15.679], [-3.278, -3.143, 15.68], [-1.084, -1.888, 15.678], [-4.861, -6.924, 15.678], [-2.645, -5.662, 15.673], [-2.512, -1.254, 17.834], [-2.83, -10.092, 17.828], [-5.666, -8.82, 17.817], [-4.055, -5.016, 17.823], [-1.853, -3.781, 17.834], [-4.7, -2.517, 17.839], [-3.445, -7.554, 17.837], [-6.258, -6.287, 17.815]]}, "structure_relaxed_in_r2scan": {"lattice_angstrom": [[-5.035, 0.0, 0.0], [-2.518, -10.071, 0.0], [1.582, -1.255, 32.145]], "species": ["V", "V", "V", "V", "V", "V", "V", "V", "V", "V", "V", "V", "V", "V", "V", "V", "C", "C", "C", "C", "C", "C", "C", "C", "C", "C", "C", "C", "C", "C", "C", "C", "C", "C", "C", "C", "C", "C", "C", "C", "C", "C", "C", "C", "C", "C", "C", "C", "C", "C", "C", "C", "C", "C", "C", "C", "C", "C", "C", "C", "C", "C", "C", "C", "C", "C", "C", "C", "C", "C", "C", "C", "C", "C", "C", "C", "C", "C", "C", "C", "C", "C", "C", "C", "C", "C", "C", "C", "C", "C", "C", "C", "C", "C", "C", "C", "C", "C", "C", "C", "C", "C", "C", "C", "C", "C", "C", "C", "C", "C", "C", "C", "C", "C", "C", "C", "C", "C", "C", "C", "C", "C", "C", "C", "C", "C", "C", "C", "C", "C", "C", "C", "C", "C", "C", "C", "C", "C", "C", "C", "C", "C", "C", "C", "C", "C", "C", "C", "C", "C", "C", "C", "C", "C", "C", "C", "C", "C", "C", "C", "C", "C", "C", "C", "C", "C", "C", "C", "C", "C", "V", "V", "V", "V", "V", "V", "V", "V", "V", "V", "V", "V", "V", "V", "V", "V", "V", "V", "V", "V", "V", "V", "V", "V", "V", "V", "V", "V", "V", "V", "V", "V", "V", "V", "V", "V", "V", "V", "V", "V"], "cartesian_positions_angstrom": [[-1.438, -5.619, -12.329], [-3.608, -6.965, -12.325], [-4.196, -4.365, -12.301], [-5.872, -8.217, -12.288], [-4.885, -1.844, -12.282], [-2.634, -0.663, -12.277], [-3.063, -9.441, -12.234], [-1.959, -3.137, -12.239], [-5.039, -6.285, -10.444], [-6.57, -10.068, -10.301], [-3.483, -2.506, -10.303], [-2.278, -7.592, -10.057], [-2.757, -4.985, -10.052], [-5.718, -3.68, -9.967], [-4.341, -8.9, -9.955], [-1.244, -1.254, -9.96], [-3.829, -6.315, -8.853], [-6.254, -6.262, -8.853], [-3.79, -1.254, -8.831], [-3.877, -3.756, -8.823], [-6.204, -8.82, -8.822], [-1.275, -5.056, -8.052], [-3.773, -7.522, -8.053], [-3.765, -5.002, -8.006], [-6.318, -7.575, -8.005], [-3.761, -2.49, -7.986], [-3.809, -0.015, -7.986], [-1.25, -2.139, -7.983], [-1.284, -0.362, -7.983], [-5.057, -5.018, -7.141], [-2.51, -5.018, -7.123], [-2.54, -7.563, -7.124], [-5.026, -7.561, -7.142], [-2.496, -2.467, -7.12], [-0.038, -0.033, -7.122], [-5.05, -2.456, -7.117], [-2.521, -0.051, -7.119], [-2.547, -8.822, -6.246], [-5.05, -3.752, -6.258], [-2.494, -3.754, -6.248], [-5.029, -8.826, -6.258], [-5.037, -6.29, -6.243], [-2.52, -6.291, -6.231], [-5.018, -1.245, -6.185], [-2.545, -1.256, -6.182], [-6.301, -8.824, -5.359], [-3.777, -3.764, -5.36], [-1.257, -3.768, -5.344], [-3.778, -6.296, -5.344], [-6.297, -6.292, -5.346], [-3.785, -8.819, -5.346], [-1.263, -1.255, -5.319], [-3.783, -1.254, -5.303], [-3.78, -7.558, -4.452], [-6.294, -7.556, -4.461], [-3.777, -5.032, -4.462], [-1.255, -5.032, -4.454], [-3.778, -10.069, -4.442], [-1.258, -2.514, -4.444], [-3.777, 0.005, -4.441], [-3.776, -2.517, -4.444], [-5.036, -10.071, -3.561], [-5.036, -7.553, -3.561], [-5.036, -5.036, -3.561], [-2.518, -10.071, -3.561], [-2.518, -7.553, -3.561], [-2.518, -5.036, -3.561], [-2.518, -2.518, -3.561], [-5.036, -2.518, -3.561], [-5.036, -8.812, -2.67], [-5.036, -6.294, -2.67], [-5.036, -3.777, -2.67], [-2.518, -8.812, -2.67], [-2.518, -6.294, -2.67], [-2.518, -3.777, -2.67], [-2.518, -1.259, -2.67], [-5.036, -1.259, -2.67], [-1.259, -1.259, -1.78], [-3.777, -8.812, -1.78], [-3.777, -6.294, -1.78], [-3.777, -1.259, -1.78], [-6.294, -8.812, -1.78], [-6.294, -6.294, -1.78], [-1.259, -3.777, -1.78], [-3.777, -3.777, -1.78], [-3.777, -10.071, -0.89], [-3.777, -7.553, -0.89], [-3.777, -5.036, -0.89], [-3.777, 0.0, -0.89], [-6.294, -7.553, -0.89], [-6.294, -5.036, -0.89], [-1.259, -2.518, -0.89], [-3.777, -2.518, -0.89], [-5.036, -2.518, 0.0], [-2.518, -10.071, 0.0], [-2.518, -7.553, 0.0], [-2.518, -2.518, 0.0], [-5.036, -10.071, 0.0], [-5.036, -7.553, 0.0], [-5.036, -5.036, 0.0], [-2.518, -5.036, 0.0], [-5.036, -1.259, 0.89], [-2.518, -8.812, 0.89], [-2.518, -6.294, 0.89], [-2.518, -1.259, 0.89], [-5.036, -8.812, 0.89], [-5.036, -6.294, 0.89], [-5.036, -3.777, 0.89], [-2.518, -3.777, 0.89], [-3.777, -3.777, 1.78], [-3.777, -1.259, 1.78], [-6.294, -8.812, 1.78], [-1.259, -3.777, 1.78], [-1.259, -1.259, 1.78], [-3.777, -8.812, 1.78], [-3.777, -6.294, 1.78], [-6.294, -6.294, 1.78], [-3.777, -2.518, 2.67], [-6.294, -10.071, 2.67], [-6.294, -7.553, 2.67], [-1.259, -2.518, 2.67], [-3.777, -10.071, 2.67], [-3.777, -7.553, 2.67], [-3.777, -5.036, 2.67], [-1.259, -5.036, 2.67], [-2.518, -5.036, 3.561], [-2.518, -2.518, 3.561], [-5.036, -10.071, 3.561], [-5.036, -5.036, 3.561], [-5.036, -2.518, 3.561], [-2.518, -10.071, 3.561], [-2.518, -7.553, 3.561], [-5.036, -7.553, 3.561], [-5.034, -1.259, 4.419], [-2.514, -1.258, 4.434], [-2.511, -3.772, 4.456], [-2.518, -6.296, 4.454], [-5.038, -8.817, 4.457], [-2.521, -8.822, 4.467], [-5.03, -3.766, 4.468], [-5.034, -6.292, 4.456], [-1.234, -1.252, 5.3], [-3.796, -1.267, 5.296], [-3.775, -6.294, 5.342], [-3.749, -3.759, 5.356], [-6.295, -6.296, 5.356], [-6.285, -8.834, 5.366], [-3.801, -8.822, 5.357], [-1.266, -3.758, 5.365], [-3.758, -5.019, 6.23], [-3.766, -0.058, 6.229], [-1.258, -2.464, 6.229], [-3.788, -7.566, 6.235], [-3.739, -2.476, 6.235], [-1.287, -0.036, 6.231], [-6.274, -7.57, 6.25], [-1.272, -5.021, 6.248], [-2.492, -2.154, 7.096], [-2.531, -0.361, 7.097], [-0.021, -0.019, 7.096], [-5.006, -2.495, 7.097], [-5.015, -5.007, 7.113], [-2.531, -7.578, 7.114], [-5.023, -7.526, 7.16], [-2.524, -5.062, 7.159], [-2.419, -8.824, 7.932], [-5.128, -3.762, 7.931], [-5.032, -1.256, 7.941], [-5.079, -6.32, 7.962], [-2.468, -6.268, 7.962], [-2.514, -1.256, 9.068], [-5.602, -8.901, 9.072], [-1.944, -3.683, 9.069], [-4.01, -4.991, 9.16], [-3.533, -7.596, 9.166], [-4.748, -2.513, 9.409], [-2.798, -10.073, 9.414], [-6.292, -6.294, 9.553], [-3.22, -3.141, 11.34], [-4.324, -9.444, 11.348], [-3.911, -0.666, 11.389], [-1.127, -1.848, 11.385], [-7.125, -8.218, 11.41], [-5.448, -4.367, 11.396], [-4.85, -6.964, 11.438], [-2.681, -5.618, 11.433], [-2.88, -10.061, 13.515], [-5.717, -8.827, 13.484], [-3.505, -7.56, 13.514], [-1.821, -3.756, 13.474], [-4.678, -2.522, 13.515], [-2.525, -1.254, 13.482], [-6.271, -6.291, 13.465], [-4.011, -5.022, 13.501], [-3.974, -0.618, 15.624], [-4.312, -9.431, 15.636], [-7.143, -8.176, 15.636], [-5.423, -4.409, 15.616], [-3.242, -3.152, 15.627], [-1.09, -1.884, 15.625], [-4.868, -6.92, 15.627], [-2.592, -5.664, 15.618], [-2.538, -1.247, 17.735], [-2.88, -10.084, 17.776], [-5.726, -8.817, 17.75], [-4.018, -5.011, 17.77], [-1.819, -3.778, 17.737], [-4.69, -2.513, 17.769], [-3.465, -7.548, 17.789], [-6.232, -6.279, 17.74]]}}], "run_times": ["structure search with the learned potential PET-MAD, 4 runs (122 to 216 atoms): 948 to 1,628 s each on 16 vCPUs (AMD EPYC).", "r²SCAN relaxation in our DFT code, 3 runs (174 to 216 atoms): 377 to 1,200 s each on 16 vCPUs (AMD EPYC, Intel Xeon).", "r²SCAN single point in our DFT code (174 atoms): 1,261 s on 16 vCPUs (Intel Xeon).", "r²SCAN single point in our DFT code, 2 runs (210 to 216 atoms): 250 to 346 s each on 16 vCPUs (AMD EPYC, Intel Xeon)."]}